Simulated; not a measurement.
{"formula": "Zr2CSe", "space_group": "R3m", "property": "Bader charges", "method": {"name": "r²SCAN, with Bader's analysis of the density", "program": "our DFT code", "known_error": "In our tests on over 100 crystals, our DFT code's and VASP's mean charges of an element differed by 0.01 e in the median, and by about 0.3 e at most, in perchlorates, where our DFT code's match a calculation with all the electrons."}, "notes": ["Sites are numbered by element in the order of the structure's list, and are given only where an element's atoms differ by 0.05 e or more.", "A Bader charge is not an oxidation state: in a salt it's usually smaller, and in an alloy it also counts how the atoms share the space.", "Our own script averages the atoms' charges, and gives any maximum of the density on a bond between two like atoms of a non-metal or metalloid to those atoms.", "Electrons between the atoms, as in an electride, count as an atom's unless the density has a maximum there."], "caution": "The crystal's structure or ground state is in some doubt; see the notes after the results.", "structure": {"cell": {"a": 3.462, "c": 19.038}, "sites": [["Zr", "3a", 0, 0, 0], ["Zr", "3a", 0, 0, 0.2048], ["C", "3a", 0, 0, 0.5982], ["Se", "3a", 0, 0, 0.7685]], "relaxed_in": "r²SCAN", "starting_structure": "a calculated one from the Alexandria database"}, "values": {"mean_charges_e": {"Zr": 1.73, "C": -2.19, "Se": -1.27}, "charges_of_unlike_sites_e": {"Zr1": 1.64, "Zr2": 1.82}, "mean_basin_volumes_Å3": {"Zr": 13.4, "C": 15.2, "Se": 23.8}}, "ground_state": {"method": "r²SCAN", "program": "our DFT code", "energy_above_hull_meV_per_atom": 22, "magnetic_order": "none"}, "notes_on_the_results": {"notes": ["The remaining notes are on the crystal's structure and ground state.", "The crystal lies 22 meV per atom above another structure of this formula, one built by analogy with a form of Zr₂CS, in space group P6_3/mmc."]}, "run_times": {"this_property": ["Our DFT code, r²SCAN single point with Bader charges (4 atoms, 4,000 k-points): 32 s on 4 vCPUs (Intel Xeon)."]}}